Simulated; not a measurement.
{"formula": "TiO(SO4)", "space_group": "Pnma", "property": "point defect", "of": {"defect": "O vacancy", "site": ["O", "4a", 0, 0, 0]}, "method": {"name": "HSE06 supercell at one k-point, with the atoms held where r²SCAN left them after a search in PBEsol, and corrected for its size", "program": "VASP 6.6.1, with our DFT code for the band gap and the permittivities, and pydefect 0.10.1 for the correction", "known_error": "Seven anion vacancies' levels were 0.5 eV from measured ones on average."}, "notes": ["In such a compound of Ti, HSE06's gap may be too wide as well as too narrow, and the levels' depths err with it.", "The remaining notes are on the crystal's structure and ground state.", "A real form can lie above another if it is made at high pressure or temperature. DFT can also misrank two forms, as r²SCAN puts rutile above anatase, and hcp Co above bcc.", "The gap in r²SCAN is typically 20 to 30% too narrow, by our tests."], "caution": "Some of these results are doubtful; see the notes after them.", "values": {"host_band_gap_eV": 3.71, "stable_charges": [2, 1, 0], "further_charges_may_be_stable": true, "transition_levels": [{"charges": "+2/+1", "above_valence_band_eV": 2.81, "below_conduction_band_eV": 0.9}, {"charges": "+1/0", "above_valence_band_eV": null, "below_conduction_band_eV": null}]}, "structure": {"cell": {"a": 11.115, "b": 5.254, "c": 6.585}, "sites": [["Ti", "4c", 0.0563, 0.25, 0.1564], ["S", "4c", 0.3449, 0.25, 0.9768], ["O", "4a", 0, 0, 0], ["O", "4c", 0.2146, 0.25, 0.0205], ["O", "4c", 0.4081, 0.25, 0.1741], ["O", "8d", 0.1257, 0.5189, 0.3641]], "relaxed_in": "r²SCAN", "starting_structure": "a measured one from the Crystallography Open Database"}, "ground_state": {"method": "r²SCAN", "program": "our DFT code", "energy_above_hull_meV_per_atom": 6, "magnetic_order": "none"}, "notes_on_the_results": {"notes": ["The perfect crystal gains by a distortion that a defect or a carrier set off in another calculation, so it is probably unstable at 0 K, and these numbers are for the undistorted form.", "Charges from +2 to 0 were calculated, in a supercell of 112 atoms whose images lie 12.4 Å apart. There, at one mean-value k-point, away from Γ, VASP relaxed seven defect structures with PBEsol, and then, with r²SCAN, the best at each charge that the defect held. A relaxation stops, often at its first step in the second functional, once it is predicted to gain under 4 meV more in the first or 8 meV in the second, and that gain is counted. One that runs out of steps may have up to 50 meV left. The size correction (after Kumagai and Oba) uses a static permittivity taken as 13 to 159 by axis. In our DFT code's perturbation theory with r²SCAN a polar vibration is imaginary, at 80i cm⁻¹, so the crystal has no static permittivity of its own, and that vibration is taken as real and very soft. Of three sites it is on the one that is lowest at a charge of +2, by 1.97 and 2.01 eV in PBEsol. Its other charges were started only there, and on another site its levels may differ. Of the four sites that O has, only three were calculated.", "VASP then ran HSE06 on two of the defect's structures and on the perfect cell, with the atoms held. Those are the states that were stable in r²SCAN or might become so, and the hybrid hasn't tested any other charge. The valence-band top is the perfect cell's highest level, moved by r²SCAN's step from its k-point to the true top, and the gap of 3.7 eV is HSE06's by our DFT code.", "As the Fermi level rises through the gap, the defect's charge goes from +2 to +1, then 0. (+2/+1) lies 2.81 eV above the valence-band top and 0.90 eV below the conduction-band bottom. (+1/0) isn't settled: at a charge of 0, a further electron may well be held like the one before it, but this method can't show by how much. It isn't known whether the defect can turn negative.", "Counting from the valence-band top, the study from r²SCAN's energies, in the same gap, has (+2/+1) at 2.61 eV; (+1/0) not settled. That study's energy at a charge of +1 isn't plain r²SCAN's, whose self-interaction tends to spread a carrier. The trapped electron's energy is taken from its orbital, as calculated in the same structure without that carrier.", "At a charge of +2, its 2 nearest Ti (at first 1.78 Å away) move about 0.4 Å outwards. At a charge of +1, with one unpaired electron and 93% of the atoms' spin on one Ti, its 2 nearest Ti (at first 1.78 Å away) move about 0.35 Å outwards.", "At a charge of +1, HSE06 leaves a force of 1.2 eV/Å, net of any in the perfect cell, on an atom, so that state might gain up to some tenths of an eV by relaxing. With self-interaction taken out, the study in r²SCAN traps an electron 1.09 eV from the conduction-band bottom, at a charge of +1. Methods can differ by half an eV or more on such a carrier, even on one structure.", "The remaining notes are on the crystal's structure and ground state.", "Its volume ends 6% larger than in the measured structure from which it began, which is beyond the usual error.", "The crystal lies 6 meV per atom above another structure of this formula, one from the Materials Project in space group C2/c."]}, "run_times": {"this_property": ["Our DFT code, r²SCAN single point (28 atoms, 24 k-points): 16 s on 4 vCPUs (AMD EPYC).", "Our DFT code, HSE06 single point with band energies (28 atoms, 30 k-points, bands at 2 k-points): 2.9 min on 16 vCPUs (AMD EPYC).", "Our DFT code, r²SCAN single point with band energies (28 atoms, 64 k-points, bands at 4 k-points): 25 s on 4 vCPUs (AMD EPYC).", "Our DFT code, r²SCAN DFPT Γ-point phonons, permittivity and Born charges with their ground state (28 atoms, 48 k-points, further k-points of its own for the field's response): 1.9 min on 16 vCPUs (AMD EPYC).", "pydefect, finite-size charge corrections, 11 runs: 2 to 4 s each on 4 vCPUs, summing to 33 s.", "Its runs, timed or not, include those on the perfect crystal, and the semilocal search for the defect's structures."]}}